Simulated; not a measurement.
{"formula": "CoRu2Ga3", "space_group": "P4/mmm", "property": "magnetic ordering temperature, exchange couplings and magnons", "method": {"name": "r²SCAN linear response, with a classical Monte Carlo", "program": "The DFT code and UppASD 6.0.2"}, "notes": ["The spins are turned slightly, with all the electrons free to relax, and the energy is mapped on E = −Σ J e·e over pairs of unit vectors, so a positive J favours parallel spins.", "The model leaves out anisotropy, which can hold a collinear order against a small gain.", "The Curie–Weiss temperature is much rougher than an ordering temperature, and can have the wrong sign where couplings compete.", "A coupling's neighbours are the number of such pairs that an atom of its first site has, on average.", "The remaining notes are on the crystal's structure and ground state.", "r²SCAN puts the magnetic metals Cr, Fe and Co too low in energy beside many of their compounds, so one that has been made can seem unstable, most of all where that element is among its competing phases.", "r²SCAN can give a metal moments that are too large, or that the real one lacks, and can choose the wrong order."], "caution": "Some of these results are doubtful; see the notes after them.", "structure": {"cell": {"a": 2.967, "c": 8.819}, "sites": [["Co", "1a", 0, 0, 0], ["Ru", "2g", 0, 0, 0.326], ["Ga", "1d", 0.5, 0.5, 0.5], ["Ga", "2h", 0.5, 0.5, 0.1581]], "relaxed_in": "r²SCAN", "starting_structure": "a calculated one from the Alexandria database"}, "values": {"neel_temperature_K": null, "mean_field_temperature_K": null, "curie_weiss_temperature_K": -133, "model_keeps_the_order": false, "magnon_bandwidth_meV": null, "mean_spins_with_what_they_induce_μB": {"Co": 0.56}, "chief_couplings": [{"pair": "Co–Co", "distance_Å": 2.97, "neighbours": 2, "spins": "opposed", "J_meV": 11.1}, {"pair": "Co–Co", "distance_Å": 2.97, "neighbours": 2, "spins": "parallel", "J_meV": -2.2}, {"pair": "Co–Co", "distance_Å": 4.2, "neighbours": 4, "spins": "opposed", "J_meV": -12.0}, {"pair": "Co–Co", "distance_Å": 5.93, "neighbours": 2, "spins": "parallel", "J_meV": 3.9}, {"pair": "Co–Co", "distance_Å": 5.93, "neighbours": 2, "spins": "parallel", "J_meV": -2.0}, {"pair": "Co–Co", "distance_Å": 6.63, "neighbours": 4, "spins": "opposed", "J_meV": -0.9}, {"pair": "Co–Co", "distance_Å": 6.63, "neighbours": 4, "spins": "parallel", "J_meV": -0.6}, {"pair": "Co–Co", "distance_Å": 8.82, "neighbours": 2, "spins": "opposed", "J_meV": -2.4}, {"pair": "Co–Co", "distance_Å": 8.9, "neighbours": 2, "spins": "opposed", "J_meV": -4.0}, {"pair": "Co–Co", "distance_Å": 8.9, "neighbours": 2, "spins": "parallel", "J_meV": 0.1}, {"pair": "Co–Co", "distance_Å": 9.3, "neighbours": 4, "spins": "opposed", "J_meV": 2.1}, {"pair": "Co–Co", "distance_Å": 9.3, "neighbours": 4, "spins": "parallel", "J_meV": 0.4}]}, "ground_state": {"method": "r²SCAN", "program": "dft", "energy_above_hull_meV_per_atom": 54, "magnetic_order": "antiferromagnetic"}, "notes_on_the_results": {"notes": ["In this calculation it is a metal.", "All of one atom's couplings add up to: Co +41.3 meV. In such a sum each counts as positive where it favours this order. The model fades them out between 12 and 24 Å, and each sum is of the faded ones, though the chief couplings are given whole. Couplings that aren't listed change these sums markedly. Pairs that the crystal's symmetry relates have different couplings in this order, which no Heisenberg model on a rigid lattice would give. One cause may be that the order strains the cell, so that the pairs' lengths differ from those listed by up to 0.05 Å. The couplings are therefore averaged, and then add up to: Co +67.2 meV. In the model, parallel spins lie 51 meV per spin above this order, with the structure held.", "In the model this order is stable against every small turn, so no spiral, canting or other order lies lower. That is for the averaged couplings. With those that were calculated, a small turn lowers this order's energy markedly, so a canted state or another order may lie lower.", "In a classical Monte Carlo (UppASD) it orders at 195 K, against 260 K in mean field. Moments this small change their size as they turn, which the model leaves out, so the temperatures may be wrong by a factor of two or more.", "Magnons, by UppASD's linear spin-wave theory without anisotropy: their band is 288 meV wide, and long waves travel at 130 km/s in the fastest direction. The long waves' speed in the slowest direction couldn't be settled. The higher magnons would be broadened by the electrons' spin flips. The model holds these small moments at a fixed size, so its magnons may be far off.", "Since the couplings that were calculated leave this order far from stable, neither its ordering temperatures nor its magnons count as values.", "The response is on a k-mesh of 576 points, with a smearing of 0.1 eV.", "A metal's distant couplings converge slowly. In our test on 142 metals of up to 16 atoms, by the force theorem, a k-mesh 1.5 times as fine, with the couplings faded out by 36 Å, changed the mean-field temperature by a median 1%. It changed those stiffnesses and magnon speeds that we would give as values by a median 3%, and one in ten by over 14%, and it reversed the order's stability against small turns in 9 of the metals.", "The remaining notes are on the crystal's structure and ground state.", "In its magnetic order, a distortion strains the crystal by up to 0.6%, which is averaged out in the structure that is given."]}, "run_times": {"this_property": ["r²SCAN single point (12 atoms, 112 k-points, spin-polarised, light settings): 19 s on 4 vCPUs (Intel Xeon).", "r²SCAN single point with exchange couplings (12 atoms, 576 k-points, spin-polarised): 7.0 min on 16 vCPUs (Intel Xeon).", "UppASD, classical Heisenberg Monte Carlo temperature scan with the model's ground state and spin waves (2 spins and 756 couplings per cell, supercells of some thousands of spins): 6.4 min on 2 vCPUs (AMD EPYC).", "Together these used 2.1 vCPU-hours."]}}